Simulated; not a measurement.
{"formula": "Ge4Te3Se", "space_group": "P2/c", "property": "Bader charges", "method": {"name": "r²SCAN+rVV10, with Bader's analysis of the density", "program": "our DFT code", "known_error": "In our tests on over 100 crystals, our DFT code's and VASP's mean charges of an element differed by 0.01 e in the median, and by about 0.3 e at most, in perchlorates, where our DFT code's match a calculation with all the electrons."}, "notes": ["A Bader charge is not an oxidation state: in a salt it's usually smaller, and in an alloy it also counts how the atoms share the space.", "Our own script averages the atoms' charges, and gives any maximum of the density on a bond between two like atoms of a non-metal or metalloid to those atoms.", "The values leave out spin–orbit coupling.", "The remaining notes are on the crystal's structure and ground state.", "The ground state's two gaps alone don't show whether spin–orbit coupling has inverted the bands."], "caution": "The crystal's structure or ground state is in some doubt; see the notes after the results.", "values": {"mean_charges_e": {"Ge": 0.49, "Te": -0.42, "Se": -0.69}, "mean_basin_volumes_Å3": {"Ge": 20.1, "Te": 32.8, "Se": 28.1}}, "structure": {"cell": {"a": 7.178, "b": 8.523, "c": 7.197, "beta": 109.95}, "sites": [["Ge", "4g", 0.2473, 0.1483, 0.4917], ["Ge", "4g", 0.2679, 0.3413, 0.0157], ["Te", "2e", 0, 0.3722, 0.25], ["Te", "2e", 0, 0.8774, 0.25], ["Te", "2f", 0.5, 0.6231, 0.25], ["Se", "2f", 0.5, 0.1377, 0.25]], "relaxed_in": "r²SCAN+rVV10", "starting_structure": "a calculated one from the Alexandria database"}, "ground_state": {"method": "r²SCAN+rVV10", "program": "our DFT code", "energy_above_hull_meV_per_atom": 60, "magnetic_order": "none"}, "notes_on_the_results": {"notes": ["The remaining notes are on the crystal's structure and ground state.", "In r²SCAN+rVV10, a gap as narrow as this crystal's is often half the real one, or less."]}, "run_times": {"this_property": ["Our DFT code, r²SCAN+rVV10 single point with Bader charges (16 atoms, 120 k-points): 18 s on 16 vCPUs (AMD EPYC)."]}}